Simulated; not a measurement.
{"formula": "Cu2HgSnSe4", "space_group": "I-42m", "property": "effective masses", "method": {"name": "HSE06 with spin–orbit coupling and without phonons, as the bare bands' conductivity masses, averaged over each edge's carriers at 300 K", "program": "dft"}, "notes": ["The remaining notes are on the crystal's structure and ground state.", "r²SCAN puts Cu's and Ag's filled d levels too high, so such a compound's gap is typically 0.6 to 1.1 eV too narrow, and can close."], "caution": "Some of these results are doubtful; see the notes after them.", "values": {"electron_mass_mₑ": 0.053, "electron_mass_in_the_lightest_direction_mₑ": 0.05, "electron_mass_in_the_heaviest_direction_mₑ": 0.055, "electron_density_of_states_mass_mₑ": 0.044, "effective_density_of_conduction_states_at_300_K_per_cm3": 2.3e+17, "hole_mass_mₑ": 0.68, "hole_mass_in_the_lightest_direction_mₑ": 0.66, "hole_mass_in_the_heaviest_direction_mₑ": 0.7, "hole_density_of_states_mass_mₑ": 0.88, "effective_density_of_valence_states_at_300_K_per_cm3": 2.1e+19}, "structure": {"cell": {"a": 5.865, "c": 11.481}, "sites": [["Cu", "4d", 0, 0.5, 0.25], ["Hg", "2a", 0, 0, 0], ["Sn", "2b", 0, 0, 0.5], ["Se", "8i", 0.2426, 0.2426, 0.3582]], "relaxed_in": "r²SCAN", "starting_structure": "a measured one from the Crystallography Open Database"}, "ground_state": {"method": "r²SCAN", "program": "dft", "energy_above_hull_meV_per_atom": 0, "magnetic_order": "none"}, "notes_on_the_results": {"notes": ["Electrons at 300 K, from the DFT code's levels in HSE06, with spin–orbit coupling. The sums are on a k-mesh of 215,296 points, which is filled where there are carriers. HSE06's levels were found at 52 distinct points, and give a gap of 0.23 eV. The electrons lie in one valley at Γ.", "Over all their valleys, the conductivity mass is 0.055 mₑ in the ab plane and 0.050 along c, with a harmonic mean of 0.053. The density-of-states mass is 0.044 mₑ, and so the complexity factor is 0.7, which is that mass over the conductivity mass's harmonic mean in all three directions, both unrounded, to the power 3/2. Among the calculated states within 0.1 eV of the edge, the next band lies at least 2.50 eV higher at the same wavevector.", "The least direct gap is only 0.23 eV. Light masses often go nearly as that gap, and then share HSE06's error in it. Their mean at 300 K can be well above the mass at the edge itself.", "Holes at 300 K, from the DFT code's levels in HSE06, with spin–orbit coupling. The sums are on a k-mesh of 70,400 points, which is filled where there are carriers. HSE06's levels were found at 456 distinct points, and give a gap of 0.23 eV. The holes lie in one valley at Γ.", "Over all their valleys, the conductivity mass is 0.70 mₑ in the ab plane and 0.66 along c, with a harmonic mean of 0.68. The density-of-states mass is 0.88 mₑ, and so the complexity factor is 1.5, which is that mass over the conductivity mass's harmonic mean in all three directions, both unrounded, to the power 3/2. Somewhere among the calculated states within 0.1 eV of the edge, the band meets the next."], "on_the_method": {"known_error": "We have no test on so narrow a gap, and in our tests on 15 crystals without moments and with gaps over 1 eV, HSE06's electron masses were typically 10% from the measured ones, while holes' are less sure."}}, "run_times": {"this_property": ["HSE06 single point with band energies, 3 runs (8 atoms, 75 k-points): from 41 s (bands at 2 k-points) to 2.7 min (bands at 3 k-points) on 16 vCPUs, summing to 4.2 min.", "HSE06 single point (8 atoms, 75 k-points): 24 s on 16 vCPUs (AMD EPYC).", "r²SCAN single point with band energies, 2 runs (8 atoms, 32 k-points, bands at 39 k-points): 12 to 13 s each on 4 vCPUs (AMD EPYC).", "HSE06+SOC single point with band energies, 63 runs (8 atoms, 32 k-points): from 2.4 min (bands at 2 k-points) to 19 min (bands at 10 k-points) on 16 vCPUs, summing to 8.5 h.", "Together these used 137 vCPU-hours."]}}